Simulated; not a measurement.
{"formula": "Hf6GaBi2", "space_group": "P-62m", "property": "electron–phonon coupling and superconductivity", "method": {"name": "Harmonic phonons and their coupling to the electrons by linear response in PBEsol, with spin–orbit coupling, and then the isotropic Eliashberg equations, with an assumed μ* of 0.13, the conventional value (arXiv:cond-mat/9604124), which we take at the phonons' root mean square energy", "program": "dft", "known_error": "In our tests on 11 heavy superconductors it gave 0.4 to 3.4 times the measured transition temperatures, and typically 0.8 times."}, "notes": ["The mesh of phonons stands for a supercell 12 Å wide. The electrons' smearing of 0.4 eV, with which the phonons were calculated, can hide a weak charge-density wave. For the sums over the Fermi surface, the phonons and their coupling were interpolated onto a much denser mesh.", "With an eighth of the points on the mesh for the Fermi surface, λ comes out within 1%. The full mesh's density of states is within 3% of the converged one. The phonons' own mesh wasn't refined. At q = (0, 0, 0.5) and q = (0.5, 0, 0.5) in the reciprocal axes of the cell that is given, where a distortion would double the primitive cell, the phonons are merely interpolated, so an instability there could be missed.", "A transition temperature of zero means that none was found down to 0.1 K.", "It's in PBEsol since we don't run r²SCAN's linear response with spin–orbit coupling."], "caution": "Some of these results are doubtful; see the notes after them.", "values": {"electron_phonon_coupling_lambda": 0.16, "lambda_by_the_element_that_moves": {"Hf": 0.11, "Ga": 0.01, "Bi": 0.04}, "three_lowest_branches_share_of_lambda_percent": 21, "most_strongly_coupled_share_of_the_zone_that_gives_half_of_lambda_percent": 26, "superconducting_temperature_K": 0.0, "superconducting_temperature_at_other_mu_star_K": {"0.10": 0, "0.16": 0}, "superconducting_temperature_anisotropic_K": 0.0, "sommerfeld_coefficient_with_phonon_enhancement_mJ_per_K2_per_mol_of_formula_units": 7.7, "states_of_both_spins_at_fermi_level_per_eV_per_atom": 0.31, "plasma_energy_eV": 1.9, "root_mean_square_fermi_speed_1e6_m_per_s": 0.32, "coupling_weighted_logarithmic_mean_phonon_energy_meV": 11, "coupling_weighted_root_mean_square_phonon_energy_meV": 14, "lambda_times_mean_square_phonon_energy_meV2": 30, "phonon_energy_below_which_half_of_lambda_lies_meV": 13, "highest_phonon_energy_meV": 35}, "structure": {"cell": {"a": 7.591, "c": 3.959}, "sites": [["Hf", "3f", 0.3902, 0, 0], ["Hf", "3g", 0.7631, 0, 0.5], ["Ga", "1a", 0, 0, 0], ["Bi", "2d", "1/3", "2/3", 0.5]], "relaxed_in": "r²SCAN", "starting_structure": "a calculated one from the Open Quantum Materials Database"}, "ground_state": {"method": "r²SCAN", "program": "dft", "energy_above_hull_meV_per_atom": 0, "magnetic_order": "none"}, "notes_on_the_results": {"notes": ["The values aren't for the structure given, but for the one to which it relaxes again in PBEsol without spin–orbit coupling, where its volume is 2.4% smaller."]}, "run_times": {"this_property": ["PBEsol single point, 2 runs (9 atoms): 9 s (54 k-points) and 32 s (637 k-points) on 4 vCPUs (Intel Xeon).", "PBEsol relaxation (9 atoms, 250 k-points, 8 steps): 33 s on 4 vCPUs (Intel Xeon).", "PBEsol+SOC DFPT electron–phonon coupling with its ground state, Boltzmann resistivity and Eliashberg equations (9 atoms, 324 k-points, 12-point q-mesh, 6,144-point fine k- and q-mesh): 40 min on 60 vCPUs (Intel Xeon).", "Together these used 40 vCPU-hours."]}}